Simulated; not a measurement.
{"formula": "Sc3Ga5", "space_group": "Pnma", "property": "orbital make-up of the electronic states", "method": {"name": "r²SCAN, with Löwdin's projections of the states", "program": "our DFT code", "known_error": "In our tests on 61 crystals, our DFT code and VASP agreed within 0.05 eV on a centre and 1 point on a share nine times in ten, but another choice of orbitals often changes a share by 10 to 60% of itself, and typically moves a centre by 0.1 eV, or by 0.3 for an early metal's d and 0.7 for a metal's p."}, "notes": ["Our DFT code projects the states on free atoms' orbitals, made orthogonal by Löwdin's method, and our own script averages over energy, so counts and shares are approximate.", "A shell's centre is the mean energy of the middle 80% of its filled states, over all its element's atoms, and its marks are the means around their 10% and 90% points. Its count includes its share of the bonds, so a formally empty shell has one too.", "Energies are from the Fermi level, and states are counted down to −17 eV. A shell may have gaps between its marks, so its centre is a mean and needn't be a level. Weight in a distant band can pull a mark far out, and the centre too.", "Densities of states are of both spins, and are converged to about 5%, except beside narrow peaks and in dips. Those at the Fermi level are averaged over about 0.1 eV, so beside a steep edge they take in its tail.", "The rest of the states lies in shells that aren't named, such as most elements' outer s, or in no orbital, as between the atoms. Most metals' empty p shells aren't projected on, so their neighbours' counts and shares take in part of that weight.", "The d shell of Sc is wide enough to take in part of the neighbours' states, so its weight in the filled states and at the Fermi level can be too high."], "structure": {"cell": {"a": 10.941, "b": 9.209, "c": 5.727}, "sites": [["Sc", "4c", 0.0688, 0.25, 0.1506], ["Sc", "8d", 0.1466, 0.506, 0.6084], ["Ga", "4c", 0.0059, 0.25, 0.6186], ["Ga", "4c", 0.2508, 0.25, 0.8383], ["Ga", "4c", 0.2952, 0.25, 0.3801], ["Ga", "8d", 0.0937, 0.5501, 0.1241]], "relaxed_in": "r²SCAN", "starting_structure": "a calculated one from the Materials Project"}, "values": {"filled_shells": {"Sc 3d": {"electrons_per_atom": 1.9, "centre_eV": -1.73, "lower_mark_eV": -5.6, "upper_mark_eV": -0.3}, "Ga 4s": {"electrons_per_atom": 1.1, "centre_eV": -6.41, "lower_mark_eV": -9.9, "upper_mark_eV": -2.5}, "Ga 4p": {"electrons_per_atom": 2.3, "centre_eV": -3.1, "lower_mark_eV": -7.8, "upper_mark_eV": -0.7}}, "states_at_the_fermi_level_per_eV_per_atom": 0.46, "mean_states_per_eV_per_atom_in_ranges_from_the_fermi_level": {"−1.5 to 0 eV": 0.55, "−0.3 to 0 eV": 0.46, "0 to 0.3 eV": 0.42, "0 to 1.5 eV": 0.45}, "shares_at_the_fermi_level_percent": {"Sc 3d": 57, "Ga 4p": 36, "Ga 4s": 4, "the rest": 3}, "states_at_the_fermi_level_per_eV_per_atom_of_its_element": {"Sc 3d": 0.7, "Ga 4s": 0.03, "Ga 4p": 0.27}}, "ground_state": {"method": "r²SCAN", "program": "our DFT code", "energy_above_hull_meV_per_atom": 0, "magnetic_order": "none"}, "notes_on_the_results": {"notes": ["Within 1.5 eV of the Fermi level the density of states, per eV and atom and averaged over about 0.1 eV, is highest (0.63) at −1.10 eV. Within 1.5 eV of the Fermi level it is lowest (0.36) at +1.15 eV."]}, "run_times": {"this_property": ["Our DFT code, r²SCAN single point with density of states (32 atoms, 96 k-points, 504-point k-mesh for the density of states): 2.4 min on 16 vCPUs (AMD EPYC)."]}}